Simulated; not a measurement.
{"formula": "Fe5B2P", "space_group": "I4/mcm", "property": "shifts of the vibrations at Γ with pressure", "method": {"name": "harmonic modes at Γ, from force constants by displacements in r²SCAN, in cells with 2% less and more volume, with the shape and atoms relaxed, in the same magnetic order", "program": "The DFT code, with our own scripts for the modes and their slopes", "known_error": "In our only test on a metal, Sb, the slope was nearly twice the measured one, while in 14 insulators without moments, half of 62 measured slopes, all under 10 cm⁻¹ per GPa, were met within 0.4."}, "notes": ["A Grüneisen parameter is −d ln ν/d ln V, and a slope is that times the frequency over the bulk modulus, both at zero pressure and 0 K.", "In our tests, two codes' Grüneisen parameters differed by up to 0.15 for lines above 170 cm⁻¹, and mostly by up to 0.4 for those from 90 to 150, and none under 90 was compared. For a line near 90 cm⁻¹ that pressure softens fast, they were −5.9 and −4.4.", "In our tests on 20 non-magnetic metals in r²SCAN, 1.5 times the k-points along each axis changed the highest line's Grüneisen parameter by 3% or less in 18, and by 10 and 14% in the other two.", "The k-points can move a metal's low modes far: in our tests a denser mesh raised one by half in one metal, and made a large imaginary one real in another.", "The remaining notes are on the crystal's structure and ground state.", "r²SCAN can give a metal moments that are too large, or that the real one lacks, and can choose the wrong order."], "caution": "Some of these results are doubtful; see the notes after them.", "values": {"highest_mode_slope_cm-1_per_GPa": 1.9, "highest_mode_gruneisen_parameter": 0.57, "least_gruneisen_parameter_of_modes_from_50_cm-1": 0.48, "modes": [{"frequency_cm-1": 167, "symmetry": "A1u", "allowed_in": "neither Raman nor infrared", "gruneisen_parameter": 1.9, "slope_cm-1_per_GPa": 1.6, "kinetic_energy_and_motion": "Fe 100%"}, {"frequency_cm-1": 168, "symmetry": "Eg", "allowed_in": "Raman", "gruneisen_parameter": 1.6, "slope_cm-1_per_GPa": 1.3, "kinetic_energy_and_motion": "Fe 98%"}, {"frequency_cm-1": 173, "symmetry": "Eu", "allowed_in": "infrared", "gruneisen_parameter": 1.63, "slope_cm-1_per_GPa": 1.4, "kinetic_energy_and_motion": "Fe 94%"}, {"frequency_cm-1": 184, "symmetry": "A2u", "allowed_in": "infrared", "gruneisen_parameter": 1.53, "slope_cm-1_per_GPa": 1.4, "kinetic_energy_and_motion": "Fe 95%"}, {"frequency_cm-1": 186, "symmetry": "B1g", "allowed_in": "Raman", "gruneisen_parameter": 0.63, "slope_cm-1_per_GPa": 0.6, "kinetic_energy_and_motion": "Fe 99%"}, {"frequency_cm-1": 194, "symmetry": "B1u", "allowed_in": "neither Raman nor infrared", "gruneisen_parameter": 1.7, "slope_cm-1_per_GPa": 1.6, "kinetic_energy_and_motion": "Fe 93%"}, {"frequency_cm-1": 199, "symmetry": "B1u", "allowed_in": "neither Raman nor infrared", "gruneisen_parameter": 2.05, "slope_cm-1_per_GPa": 2.0, "kinetic_energy_and_motion": "Fe 100%"}, {"frequency_cm-1": 202, "symmetry": "B2g", "allowed_in": "Raman", "gruneisen_parameter": 0.53, "slope_cm-1_per_GPa": 0.5, "kinetic_energy_and_motion": "Fe 100%"}, {"frequency_cm-1": 204, "symmetry": "Eg", "allowed_in": "Raman", "gruneisen_parameter": 2.31, "slope_cm-1_per_GPa": 2.3, "kinetic_energy_and_motion": "Fe 78%, P 21%"}, {"frequency_cm-1": 204, "symmetry": "A1g", "allowed_in": "Raman", "gruneisen_parameter": 1.29, "slope_cm-1_per_GPa": 1.3, "kinetic_energy_and_motion": "Fe 99%"}, {"frequency_cm-1": 208, "symmetry": "B2u", "allowed_in": "neither Raman nor infrared", "gruneisen_parameter": 1.82, "slope_cm-1_per_GPa": 1.9, "kinetic_energy_and_motion": "Fe 100%"}, {"frequency_cm-1": 220, "symmetry": "A2g", "allowed_in": "neither Raman nor infrared", "gruneisen_parameter": 0.48, "slope_cm-1_per_GPa": 0.5, "kinetic_energy_and_motion": "Fe 69%, P 30%"}, {"frequency_cm-1": 228, "symmetry": "Eg", "allowed_in": "Raman", "gruneisen_parameter": 1.81, "slope_cm-1_per_GPa": 2.0, "kinetic_energy_and_motion": "Fe 94%"}, {"frequency_cm-1": 235, "symmetry": "Eu", "allowed_in": "infrared", "gruneisen_parameter": 1.15, "slope_cm-1_per_GPa": 1.3, "kinetic_energy_and_motion": "Fe 98%"}, {"frequency_cm-1": 236, "symmetry": "A2u", "allowed_in": "infrared", "gruneisen_parameter": 1.59, "slope_cm-1_per_GPa": 1.8, "kinetic_energy_and_motion": "Fe 98%"}, {"frequency_cm-1": 258, "symmetry": "Eu", "allowed_in": "infrared", "gruneisen_parameter": 1.41, "slope_cm-1_per_GPa": 1.8, "kinetic_energy_and_motion": "Fe 91%"}, {"frequency_cm-1": 274, "symmetry": "B2g", "allowed_in": "Raman", "gruneisen_parameter": 2.13, "slope_cm-1_per_GPa": 2.9, "kinetic_energy_and_motion": "Fe 99%"}, {"frequency_cm-1": 284, "symmetry": "Eu", "allowed_in": "infrared", "gruneisen_parameter": 1.33, "slope_cm-1_per_GPa": 1.8, "kinetic_energy_and_motion": "Fe 83%"}, {"frequency_cm-1": 296, "symmetry": "A1g", "allowed_in": "Raman", "gruneisen_parameter": 2.0, "slope_cm-1_per_GPa": 2.9, "kinetic_energy_and_motion": "Fe 99%"}, {"frequency_cm-1": 300, "symmetry": "A1u", "allowed_in": "neither Raman nor infrared", "gruneisen_parameter": 1.76, "slope_cm-1_per_GPa": 2.6, "kinetic_energy_and_motion": "Fe 100%"}, {"frequency_cm-1": 337, "symmetry": "A2u", "allowed_in": "infrared", "gruneisen_parameter": 1.9, "slope_cm-1_per_GPa": 3.1, "kinetic_energy_and_motion": "P 89%"}, {"frequency_cm-1": 341, "symmetry": "A2g", "allowed_in": "neither Raman nor infrared", "gruneisen_parameter": 1.79, "slope_cm-1_per_GPa": 3.0, "kinetic_energy_and_motion": "P 69%, Fe 30%"}, {"frequency_cm-1": 358, "symmetry": "Eg", "allowed_in": "Raman", "gruneisen_parameter": 1.94, "slope_cm-1_per_GPa": 3.4, "kinetic_energy_and_motion": "P 71%, Fe 29%"}, {"frequency_cm-1": 374, "symmetry": "Eu", "allowed_in": "infrared", "gruneisen_parameter": 2.02, "slope_cm-1_per_GPa": 3.7, "kinetic_energy_and_motion": "P 70%, Fe 30%"}, {"frequency_cm-1": 492, "symmetry": "Eu", "allowed_in": "infrared", "gruneisen_parameter": 1.35, "slope_cm-1_per_GPa": 3.2, "kinetic_energy_and_motion": "B 91%; shifts B₂ groups"}, {"frequency_cm-1": 511, "symmetry": "A2u", "allowed_in": "infrared", "gruneisen_parameter": 1.66, "slope_cm-1_per_GPa": 4.1, "kinetic_energy_and_motion": "B 88%; shifts B₂ groups"}, {"frequency_cm-1": 518, "symmetry": "Eg", "allowed_in": "Raman", "gruneisen_parameter": 1.37, "slope_cm-1_per_GPa": 3.5, "kinetic_energy_and_motion": "B 98%; turns B₂ groups"}, {"frequency_cm-1": 536, "symmetry": "B1u", "allowed_in": "neither Raman nor infrared", "gruneisen_parameter": 1.31, "slope_cm-1_per_GPa": 3.4, "kinetic_energy_and_motion": "B 93%; shifts B₂ groups"}, {"frequency_cm-1": 561, "symmetry": "A2g", "allowed_in": "neither Raman nor infrared", "gruneisen_parameter": 1.73, "slope_cm-1_per_GPa": 4.7, "kinetic_energy_and_motion": "B 99%; turns B₂ groups"}, {"frequency_cm-1": 565, "symmetry": "B1g", "allowed_in": "Raman", "gruneisen_parameter": 1.51, "slope_cm-1_per_GPa": 4.2, "kinetic_energy_and_motion": "B 99%; turns B₂ groups"}, {"frequency_cm-1": 593, "symmetry": "Eu", "allowed_in": "infrared", "gruneisen_parameter": 1.54, "slope_cm-1_per_GPa": 4.5, "kinetic_energy_and_motion": "B 90%; shifts B₂ groups"}, {"frequency_cm-1": 686, "symmetry": "B2g", "allowed_in": "Raman", "gruneisen_parameter": 0.96, "slope_cm-1_per_GPa": 3.2, "kinetic_energy_and_motion": "B 99%; stretches B–B"}, {"frequency_cm-1": 687, "symmetry": "A1g", "allowed_in": "Raman", "gruneisen_parameter": 0.57, "slope_cm-1_per_GPa": 1.9, "kinetic_energy_and_motion": "B 99%; stretches B–B"}], "bulk_modulus_GPa": 205, "percent_change_of_axes_for_1_percent_of_volume": {"a": 0.31, "c": 0.38}}, "structure": {"cell": {"a": 5.491, "c": 10.279}, "sites": [["Fe", "4c", 0, 0, 0], ["Fe", "16l", 0.1705, 0.6705, 0.1389], ["B", "8h", 0.3837, 0.8837, 0], ["P", "4a", 0, 0, 0.25]], "relaxed_in": "r²SCAN", "starting_structure": "a measured one from the Crystallography Open Database"}, "ground_state": {"method": "r²SCAN", "program": "dft", "energy_above_hull_meV_per_atom": 0, "magnetic_order": "ferromagnetic"}, "notes_on_the_results": {"notes": ["If it's really a metal, free electrons largely hide the infrared lines.", "A separate calculation of its harmonic spectrum, by frozen waves, found no imaginary mode at its own wavevectors."]}, "run_times": {"this_property": ["r²SCAN relaxation in a fixed cell, 5 runs (16 atoms, 600 k-points, spin-polarised): from 21 s (2 steps) to 35 s (4 steps) on 16 vCPUs (AMD EPYC), summing to 2.5 min.", "r²SCAN finite-difference Γ-point phonons with their ground state, 3 runs (16 atoms, 600 k-points, spin-polarised): 13 to 16 min each on 16 vCPUs (AMD EPYC), summing to 45 min.", "Together these used 13 vCPU-hours."]}}